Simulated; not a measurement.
{"formula": "Lu2MgSe4", "space_group": "Fd-3m", "property": "spin–orbit splittings at the band edges", "method": {"name": "r²SCAN with spin–orbit coupling", "program": "dft", "known_error": "In our tests on 11 semiconductors with no atom heavier than tellurium, r²SCAN's split-off energies were typically 5% under the measured ones (in Carrier and Wei, arXiv:cond-mat/0403409), while its gaps are usually too narrow, and its spin splittings have had only one test against measurement (Sakano et al., arXiv:1205.3005)."}, "notes": ["The bands, and so the gap, were made self-consistent with spin–orbit coupling, with no atom moved.", "The crystal has an inversion, which with time reversal keeps every level twofold, so no band's spins are split.", "The remaining notes are on the crystal's structure and ground state.", "The gap in r²SCAN+rVV10 is typically 20 to 30% too narrow, by our tests."], "caution": "The crystal's structure or ground state is in some doubt; see the notes after the results.", "structure": {"origin_choice": 2, "cell": {"a": 11.406}, "sites": [["Lu", "16c", 0, 0, 0], ["Mg", "8b", 0.375, 0.375, 0.375], ["Se", "32e", 0.2447, 0.2447, 0.2447]], "relaxed_in": "r²SCAN+rVV10", "starting_structure": "a calculated one from the Materials Project"}, "values": {"r²SCAN_gap_without_the_coupling_eV": 1.87, "r²SCAN_gap_with_the_coupling_eV": 1.73, "valence_top_at": "Γ", "conduction_bottom_at": "Γ", "valence_split_off_energy_eV": 0.42, "valence_spin_splitting_meV": 0, "valence_spin_splitting_coefficient_α_eV_Å": 0, "conduction_spin_splitting_meV": 0, "conduction_spin_splitting_coefficient_α_eV_Å": 0}, "ground_state": {"method": "r²SCAN+rVV10", "program": "dft", "energy_above_hull_meV_per_atom": 0, "magnetic_order": "none"}, "notes_on_the_results": {"notes": ["Without the coupling, the valence edge at Γ is a threefold level. With it, the edge there is fourfold, counting spins, and a twofold level lies 422 meV lower, which is the split-off energy.", "Without the coupling, the conduction edge isn't a threefold level that lies clear of the other bands, so it gets no split-off energy.", "The remaining notes are on the crystal's structure and ground state.", "Learned potentials relaxed some other structures of this formula and put them higher, and DFT didn't calculate them, so one may still be lower."]}, "run_times": {"this_property": ["r²SCAN single point, 2 runs (14 atoms): 6 s (3×3×3 k-mesh) and 13 s (5×5×5 k-mesh) on 4 vCPUs.", "r²SCAN single point with band energies, 2 runs (14 atoms, 3×3×3 k-mesh): 9 s (bands at 22 k-points) and 9 s (bands at 2 k-points) on 4 vCPUs.", "r²SCAN+SOC single point with band energies (14 atoms, 3×3×3 k-mesh, with a search for the band edges over many further k-points): 12 s on 16 vCPUs (AMD EPYC).", "Together these used 5.7 vCPU-minutes."]}}